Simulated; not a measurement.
{"formula": "NaGeNbO5", "space_group": "C2/c", "property": "band gap", "method": {"name": "HSE06, without phonons or spin–orbit coupling, but for the values that name the coupling", "program": "dft"}, "values": {"band_gap_eV": 4.47, "gap_type": "direct", "valence_top_at": "Γ", "conduction_bottom_at": "Γ", "least_direct_gap_eV": 4.47, "band_gap_with_spin_orbit_eV": 4.47}, "structure": {"cell": {"a": 6.843, "b": 8.936, "c": 7.411, "beta": 114.81}, "sites": [["Na", "4e", 0, 0.3264, 0.25], ["Ge", "4e", 0, 0.6828, 0.25], ["Nb", "4a", 0, 0, 0], ["O", "4e", 0, 0.0661, 0.25], ["O", "8f", 0.0986, 0.2057, 0.6123], ["O", "8f", 0.1957, 0.4383, 0.9115]], "relaxed_in": "r²SCAN", "starting_structure": "a calculated one from the Alexandria database"}, "ground_state": {"method": "r²SCAN", "program": "dft", "energy_above_hull_meV_per_atom": 0, "band_gap_eV": 3.43, "magnetic_order": "none"}, "notes_on_the_results": {"notes": ["Spin–orbit coupling doesn't change the gap in r²SCAN on this structure, and so is taken not to change HSE06's."], "on_the_method": {"known_error": "In our tests on 35 oxides of early transition metals to which it gave over 4 eV, HSE06's gap was always wider than the measured one, mostly an edge of absorption, by 1.0 eV on average."}}, "run_times": {"this_property": ["HSE06 single point with band energies (16 atoms, 30 k-points, bands at 4 k-points): 24 s on 16 vCPUs (Intel Xeon).", "r²SCAN+SOC single point with band energies (16 atoms, 48 k-points, with a search for the band edges over many further k-points): 18 s on 16 vCPUs (Intel Xeon).", "Together these used 11 vCPU-minutes.", "Of these, the runs added for a study of the band edges with spin–orbit coupling (methods run: r²SCAN+SOC) used 4.8 vCPU-minutes.", "A calculation may also rest on runs that weren't added for it."]}}